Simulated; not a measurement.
{"stack_from_the_bottom_up": "Ti-terminated TiN(111) | Ir(111)", "subject": "The electrical resistance and the adhesion of a clean, sharp join of two conductors, as at the floor of a via in a chip's wiring.", "series": ["Sharp joins of Ir and TiN (what changes is their faces or their orientation, and with those the strains of the match)", "Sharp joins with Ti-terminated TiN(111) (what changes is the other conductor, and with it the match of the lattices)", "Sharp joins with Ir(111) (what changes is the other conductor, and with it the match of the lattices)"], "method": {"structure": "Plane-wave PAW r²SCAN in our DFT code, at 0 K, with a smooth cutoff centred on 570 eV and no spin–orbit coupling. The slab has 197 atoms and 102 Å², with vacuum beyond it and a dipole correction. Its crystals share one plane lattice, at which each bulk was relaxed along the normal. Each lead's outer planes keep that bulk's spacing, and the upper ones move as one block. The rest was relaxed with 8 k-points in the plane and 0.2 eV of Gaussian smearing, with spin. The candidate forms were ranked without spin, and only the lowest few were tried with it.", "search": "The learned potentials PET-MAD-XS and PET-MAD proposed forms, in 360 relaxations and short anneals. Those varied each crystal's translation and twin, and the number of each lead's atoms at its face (by whole formula units), which come from or go to its bulk. 2 of 2 independent searches ended within 0.01 J/m² of PET-MAD's lowest. r²SCAN relaxed 4 forms, and the lowest that kept both leads' crystals whole is given. The faces, their terminations and orientation, and the repeat were chosen, and not searched. The interfaces were kept sharp, so mixing and reaction weren't tried.", "resistance": "Landauer transmission at zero bias between two semi-infinite perfect crystals, from plane-wave PAW DFT in our DFT code, in r²SCAN, PBEsol and LAK (the meta-GGA of Lebeda, Aschebrock and Kümmel), all on one structure. The junction's potential comes from a slab of 381 atoms, with about 15 Å or more of each crystal, k-points that span 38 Å or more, a Gaussian smearing of 0.1 eV and no search for lower electronic states. Each crystal's potential comes from a bulk run of its own. The plane waves fade out smoothly around 570 eV in r²SCAN, 480 eV in PBEsol and 570 eV in LAK. The conductance per area, G, is averaged over the electrons' energies at 300 K, with the atoms at rest, and is summed over 52 inequivalent k-points in r²SCAN, on a fixed mesh of 10×10. With G₁ and G₂ the perfect crystals' ballistic conductances, the specific resistance is 1/G − (1/G₁ + 1/G₂)/2, a formula that takes the arriving electrons' directions to be randomised. 1 fΩ m² is 10⁻¹⁵ Ω m².", "adhesion": "The work of adhesion parts two materials. A bare lead is left with a perfect, pure face, for which any atoms come from or go to its bulk. Each half keeps the stack's plane lattice, and was shaken and relaxed by r²SCAN, with no search for reconstructions. The energies are single points with 16 k-points and 0.15 eV of smearing, extrapolated to none, each with a search for lower electronic states, which tries other magnetic orders in r²SCAN only. PBEsol and RPBE use r²SCAN's structures, scaled evenly to their own mean volume of the two leads."}, "checks_and_errors": {"resistance": "This method missed its lab check. On sharp joins of 27 pairs of elemental metals, the main method differed from the resistances measured in cold, mostly sputtered multilayers by a factor of 1.8 on average, with 16 too high, and several off by over threefold. A magnet counted by a quarter of the sum of its two spins' resistances. Without the 4 pairs that mix most in those samples the mean factor was 1.6. Where two pairs' measurements differ by over 75%, it ordered them rightly 83% of the time. Through a layer of h-BN it was many orders of magnitude under the one measurement, whose transferred sheet may not have been in clean contact. We found no usable measurement for a conducting liner, a residue or a compound's join. As a second code, SIESTA with TBtrans repeated 88 of our smaller junctions in PBEsol, on the same structures and by the same formula. Of those, 53 had a liner or residue, and 81 were drawn at random. It gave no result on 2 more. It hadn't finished 2 more. Our DFT code's whole resistance differed from SIESTA's by a median 1.9%, and by at most 17%.", "adhesion": "Works of adhesion missed our lab check, on 12 similar pairs, nearly all with Cu. Clean cells at 0 K differed from the measurements, most of which were made hot, by 99% of their size on average (10 too high).", "our_tests_of_these_stacks": "In 12 stacks, longer leads with refined k-points moved the resistance by under 4%, but by 9% through graphene. In eight, denser k-points moved the work by under 1%. Relaxing 4 Å more of each lead moved the work by up to 3%, and the resistance by up to 4% in six joins and by 5, 9 and 21% through three crystalline films. In 12 joins drawn at random, a search of twice the effort from another seed found a form over 0.01 J/m² lower once, by 0.02 J/m². Another orientation can change both values far more. ", "limits": "A real join is often rough, mixed or contaminated. A small repeat has no widely spaced misfit dislocations, and fixes the crystals' orientation and strain."}, "layers_in_r²SCAN": {"lower TiN": {"crystal": "rock salt", "surface_cells": 13, "principal_strains_in_the_plane_percent": [0.4, 0.4], "strain_along_the_normal_percent": -0.3}, "upper Ir": {"crystal": "fcc", "surface_cells": 16, "principal_strains_in_the_plane_percent": [-0.4, -0.4], "strain_along_the_normal_percent": 0.2, "least_angle_between_its_closest_rows_of_metal_atoms_and_those_of_the_crystal_below_deg": 14}, "atoms_added_to_the_lower_and_the_upper_lead's_perfect_face": [0, 0]}, "resistance": {"by_method": {"r²SCAN": {"specific_resistance_fOhm_m2": 0.855, "conductance_per_fOhm_m2": 0.6675, "perfect_crystal's_ballistic_conductance_per_fOhm_m2": {"lower TiN": 1.32, "upper Ir": 1.88}, "percent_of_channels_reflected": {"lower TiN": 49.5, "upper Ir": 64.6}, "percent_that_must_reflect_for_want_of_a_channel_at_the_same_wavevector_of_this_cell": {"lower TiN": 0.0, "upper Ir": 30.0}, "change_in_the_resistance_on_every_other_k_point_percent": 0.5}, "PBEsol": {"specific_resistance_fOhm_m2": 0.828, "conductance_per_fOhm_m2": 0.6808, "perfect_crystal's_ballistic_conductance_per_fOhm_m2": {"lower TiN": 1.32, "upper Ir": 1.91}, "percent_of_channels_reflected": {"lower TiN": 48.5, "upper Ir": 64.3}, "percent_that_must_reflect_for_want_of_a_channel_at_the_same_wavevector_of_this_cell": {"lower TiN": 0.0, "upper Ir": 31.0}, "change_in_the_resistance_on_every_other_k_point_percent": 0.6}, "LAK": {"specific_resistance_fOhm_m2": 0.877, "conductance_per_fOhm_m2": 0.6564, "perfect_crystal's_ballistic_conductance_per_fOhm_m2": {"lower TiN": 1.33, "upper Ir": 1.86}, "percent_of_channels_reflected": {"lower TiN": 50.5, "upper Ir": 64.6}, "percent_that_must_reflect_for_want_of_a_channel_at_the_same_wavevector_of_this_cell": {"lower TiN": 0.0, "upper Ir": 29.0}, "change_in_the_resistance_on_every_other_k_point_percent": -0.2}, "PBEsol+SOC": {"no_result": "It ran out of memory."}}, "range_across_methods_as_percent_of_their_mean": 5.7, "what_it_adds_to_a_via_of_10_by_10_nm_in_r²SCAN_ohm": 8.55, "specific_resistance_if_the_join_scattered_every_electron_at_random_from_r²SCAN's_leads_fOhm_m2": 0.643}, "adhesion": {"lower TiN | upper Ir": {"work_of_adhesion_J_m2": {"r²SCAN": 5.87, "PBEsol": 5.96, "RPBE": 5.04}, "work_functions_of_the_parted_faces_in_r²SCAN_eV": {"lower half": 4.49, "upper half": 5.57}}}, "with_copper_for_comparison": {"Ti-terminated TiN(111) | Cu(111)": {"specific_resistance_fOhm_m2": {"r²SCAN": 1.45, "PBEsol": 1.51, "LAK": 1.43}, "work_of_adhesion_J_m2": {"r²SCAN": 3.71, "PBEsol": 3.91, "RPBE": 3.04}}, "Cu(111) | Ir(111)": {"specific_resistance_fOhm_m2": {"r²SCAN": 0.486, "PBEsol": 0.488, "LAK": 0.503, "PBEsol+SOC": 0.496}, "work_of_adhesion_J_m2": {"r²SCAN": 3.39, "PBEsol": 3.57, "RPBE": 2.62}}}, "bonds_and_charges_in_r²SCAN": {"lower TiN | upper Ir": {"spacing_of_the_two_first_layers_A": 2.2, "their_ranges_of_heights_A": [0.04, 0.22], "pairs_of_the_two_materials": {"N-Ir": {"shortest_A": 3.37}, "Ti-Ir": {"shortest_A": 2.39, "within_3.43_A": {"per_nm2": 43.3, "mean_A": 2.82}}}, "atoms_at_the_interface": {"lower TiN": {"Ti": {"atoms": 13, "mean_bader_charge_e": 1.61, "mean_hirshfeld_moment_muB": 0.04}}, "upper Ir": {"Ir": {"atoms": 16, "mean_bader_charge_e": -0.53, "mean_hirshfeld_moment_muB": 0.0}}}}, "the leads' deeper relaxed planes": {"lower TiN": {"N": {"atoms": 26, "mean_bader_charge_e": -1.85, "mean_hirshfeld_moment_muB": 0.01}, "Ti": {"atoms": 26, "mean_bader_charge_e": 1.82, "mean_hirshfeld_moment_muB": 0.05}}, "upper Ir": {"Ir": {"atoms": 32, "mean_bader_charge_e": 0.0, "mean_hirshfeld_moment_muB": 0.0}}}, "net_bader_charge_e_per_nm2": {"lower TiN": 8.3, "upper Ir": -8.3}}, "notes": ["r²SCAN found moments of up to 0.9 μB in the stack and 1.0 μB in the lower half, counting the slab's far faces.", "PBEsol found moments of up to 0.7 μB in the stack and 0.7 μB in the lower half, counting the slab's far faces.", "RPBE found moments of up to 0.8 μB in the stack and 0.8 μB in the lower half, counting the slab's far faces."], "structure": {"about": "The relaxed slab. Its first 52 atoms and its next 32 are perfect crystal, which the lower and the upper lead continue.", "cell_A": [[10.8326, 0.0, 0.0], [-5.4163, 9.3813, 0.0], [0.0, 0.0, 34.0]], "atoms_A": [["N", 7.083, 3.608, 10.156], ["N", 6.25, 6.495, 10.156], ["N", 0.0, 0.0, 10.156], ["N", -0.833, 2.887, 10.156], ["N", -1.667, 5.773, 10.156], ["N", -2.5, 8.66, 10.156], ["N", 2.083, 2.165, 10.156], ["N", 1.25, 5.051, 10.156], ["N", 0.417, 7.938, 10.156], ["N", 5.0, 1.443, 10.156], ["N", 4.166, 4.33, 10.156], ["N", 3.333, 7.216, 10.156], ["N", 7.916, 0.722, 10.156], ["Ti", 5.416, 3.127, 8.937], ["Ti", 4.583, 6.014, 8.937], ["Ti", 3.75, 8.9, 8.937], ["Ti", 8.333, 2.405, 8.937], ["Ti", 7.5, 5.292, 8.937], ["Ti", -4.166, 8.179, 8.937], ["Ti", 0.417, 1.684, 8.937], ["Ti", -0.417, 4.57, 8.937], ["Ti", -1.25, 7.457, 8.937], ["Ti", 3.333, 0.962, 8.937], ["Ti", 2.5, 3.849, 8.937], ["Ti", 1.667, 6.735, 8.937], ["Ti", 6.25, 0.241, 8.937], ["N", 5.833, 4.811, 7.719], ["N", 5.0, 7.697, 7.719], ["N", 9.583, 1.203, 7.719], ["N", -2.083, 4.089, 7.719], ["N", -2.916, 6.976, 7.719], ["N", 1.667, 0.481, 7.719], ["N", 0.833, 3.368, 7.719], ["N", 0.0, 6.254, 7.719], ["N", -0.833, 9.141, 7.719], ["N", 3.75, 2.646, 7.719], ["N", 2.916, 5.533, 7.719], ["N", 2.083, 8.419, 7.719], ["N", 6.666, 1.924, 7.719], ["Ti", 4.166, 4.33, 6.5], ["Ti", 3.333, 7.216, 6.5], ["Ti", 7.916, 0.722, 6.5], ["Ti", 7.083, 3.608, 6.5], ["Ti", 6.25, 6.495, 6.5], ["Ti", 0.0, 0.0, 6.5], ["Ti", -0.833, 2.887, 6.5], ["Ti", -1.667, 5.773, 6.5], ["Ti", -2.5, 8.66, 6.5], ["Ti", 2.083, 2.165, 6.5], ["Ti", 1.25, 5.051, 6.5], ["Ti", 0.417, 7.938, 6.5], ["Ti", 5.0, 1.443, 6.5], ["Ir", 2.46, 0.547, 25.114], ["Ir", -0.249, 0.547, 25.114], ["Ir", 7.876, 0.547, 25.114], ["Ir", 5.168, 0.547, 25.114], ["Ir", 3.814, 2.892, 25.114], ["Ir", 1.105, 2.892, 25.114], ["Ir", -1.603, 2.892, 25.114], ["Ir", 6.522, 2.892, 25.114], ["Ir", 5.168, 5.237, 25.114], ["Ir", 2.46, 5.237, 25.114], ["Ir", -0.249, 5.237, 25.114], ["Ir", -2.957, 5.237, 25.114], ["Ir", -4.311, 7.583, 25.114], ["Ir", 3.814, 7.583, 25.114], ["Ir", 1.105, 7.583, 25.114], ["Ir", -1.603, 7.583, 25.114], ["Ir", 3.814, 1.328, 27.338], ["Ir", 1.105, 1.328, 27.338], ["Ir", 9.23, 1.328, 27.338], ["Ir", 6.522, 1.328, 27.338], ["Ir", 5.168, 3.674, 27.338], ["Ir", 2.46, 3.674, 27.338], ["Ir", -0.249, 3.674, 27.338], ["Ir", 7.876, 3.674, 27.338], ["Ir", 6.522, 6.019, 27.338], ["Ir", 3.814, 6.019, 27.338], ["Ir", 1.105, 6.019, 27.338], ["Ir", -1.603, 6.019, 27.338], ["Ir", -2.957, 8.364, 27.338], ["Ir", 5.168, 8.364, 27.338], ["Ir", 2.46, 8.364, 27.338], ["Ir", -0.249, 8.364, 27.338], ["Ti", 3.755, 8.924, 16.194], ["Ti", 8.281, 2.388, 16.199], ["Ti", 7.375, 5.329, 16.214], ["Ti", -4.119, 8.274, 16.211], ["Ti", 0.425, 1.675, 16.235], ["Ti", -0.44, 4.443, 16.219], ["Ti", -1.147, 7.426, 16.2], ["Ti", 3.409, 1.007, 16.222], ["Ti", 2.498, 3.827, 16.216], ["Ti", 1.685, 6.684, 16.23], ["Ti", 6.296, 0.222, 16.203], ["Ti", 5.372, 3.151, 16.234], ["Ti", 4.524, 6.073, 16.23], ["N", 9.574, 1.221, 15.056], ["N", -2.14, 4.104, 15.095], ["N", -2.894, 6.99, 15.115], ["N", 1.698, 0.523, 15.034], ["N", 0.835, 3.357, 15.028], ["N", 0.014, 6.195, 15.065], ["N", -0.814, 9.12, 15.067], ["N", 3.747, 2.652, 15.014], ["N", 2.923, 5.519, 15.026], ["N", 2.102, 8.391, 15.057], ["N", 6.631, 1.918, 15.047], ["N", 5.788, 4.822, 15.042], ["N", 5.03, 7.732, 15.072], ["Ti", 7.914, 0.717, 13.801], ["Ti", 7.062, 3.608, 13.824], ["Ti", 6.25, 6.519, 13.839], ["Ti", 0.003, 0.02, 13.814], ["Ti", -0.85, 2.882, 13.822], ["Ti", -1.676, 5.76, 13.851], ["Ti", -2.479, 8.66, 13.841], ["Ti", 2.083, 2.17, 13.835], ["Ti", 1.248, 5.042, 13.836], ["Ti", 0.436, 7.921, 13.818], ["Ti", 5.001, 1.431, 13.83], ["Ti", 4.168, 4.334, 13.842], ["Ti", 3.342, 7.219, 13.814], ["N", 8.325, 2.409, 12.598], ["N", 7.494, 5.294, 12.608], ["N", -4.161, 8.186, 12.603], ["N", 0.417, 1.691, 12.591], ["N", -0.421, 4.569, 12.601], ["N", -1.247, 7.451, 12.608], ["N", 3.333, 0.962, 12.593], ["N", 2.5, 3.85, 12.587], ["N", 1.672, 6.727, 12.595], ["N", 6.247, 0.235, 12.595], ["N", 5.41, 3.126, 12.591], ["N", 4.588, 6.015, 12.596], ["N", 3.755, 8.902, 12.598], ["Ti", 6.669, 1.924, 11.396], ["Ti", 5.834, 4.822, 11.394], ["Ti", 5.002, 7.702, 11.394], ["Ti", 9.578, 1.202, 11.396], ["Ti", -2.087, 4.093, 11.398], ["Ti", -2.914, 6.974, 11.403], ["Ti", 1.673, 0.474, 11.395], ["Ti", 0.827, 3.364, 11.389], ["Ti", -0.007, 6.252, 11.399], ["Ti", -0.829, 9.136, 11.393], ["Ti", 3.754, 2.647, 11.386], ["Ti", 2.912, 5.535, 11.391], ["Ti", 2.085, 8.418, 11.396], ["Ir", 3.782, 7.568, 18.363], ["Ir", 1.057, 7.657, 18.391], ["Ir", -1.659, 7.605, 18.542], ["Ir", 6.486, 7.491, 18.459], ["Ir", -0.271, 0.488, 18.366], ["Ir", 7.887, 0.554, 18.32], ["Ir", 5.125, 0.563, 18.392], ["Ir", 2.38, 0.519, 18.42], ["Ir", 1.108, 2.946, 18.382], ["Ir", -1.54, 2.892, 18.386], ["Ir", 6.595, 2.884, 18.39], ["Ir", 3.792, 2.867, 18.372], ["Ir", 2.496, 5.256, 18.38], ["Ir", -0.231, 5.325, 18.475], ["Ir", -2.884, 5.224, 18.537], ["Ir", 5.223, 5.166, 18.432], ["Ir", 5.148, 8.337, 20.679], ["Ir", 2.449, 8.37, 20.667], ["Ir", -0.271, 8.397, 20.701], ["Ir", -3.001, 8.368, 20.722], ["Ir", 1.095, 1.339, 20.684], ["Ir", 9.244, 1.324, 20.665], ["Ir", 6.515, 1.336, 20.666], ["Ir", 3.784, 1.336, 20.69], ["Ir", 2.465, 3.677, 20.691], ["Ir", -0.22, 3.696, 20.692], ["Ir", 7.905, 3.654, 20.706], ["Ir", 5.164, 3.648, 20.696], ["Ir", 3.82, 5.993, 20.682], ["Ir", 1.127, 6.039, 20.698], ["Ir", -1.585, 6.036, 20.739], ["Ir", 6.524, 5.975, 20.721], ["Ir", -4.329, 9.152, 22.917], ["Ir", 3.812, 9.147, 22.9], ["Ir", 1.107, 9.147, 22.905], ["Ir", -1.615, 9.149, 22.917], ["Ir", 2.45, 2.113, 22.913], ["Ir", -0.254, 2.115, 22.905], ["Ir", 7.878, 2.1, 22.905], ["Ir", 5.167, 2.098, 22.91], ["Ir", 3.819, 4.451, 22.913], ["Ir", 1.114, 4.466, 22.915], ["Ir", -1.595, 4.457, 22.92], ["Ir", 6.527, 4.436, 22.921], ["Ir", 5.169, 6.796, 22.913], ["Ir", 2.471, 6.809, 22.907], ["Ir", -0.238, 6.813, 22.923], ["Ir", -2.961, 6.8, 22.926]]}, "run_times": ["r²SCAN relaxation of a bulk crystal, in our DFT code, 2 runs (1 to 2 atoms): 5 to 6 s each on 8 vCPUs (AMD EPYC).", "r²SCAN relaxation of the bulk crystals on their common plane lattice, in our DFT code (2 atoms): 22 s on 16 vCPUs (AMD EPYC).", "search for the stack's forms with the learned potentials PET-MAD-XS and PET-MAD, 2 runs (197 atoms): 961 to 974 s each on 16 vCPUs (AMD EPYC).", "r²SCAN relaxation of the stack, in our DFT code, 4 runs (196 to 197 atoms): 1,275 to 2,170 s each on 32 vCPUs (AMD EPYC 9755, Intel Xeon).", "r²SCAN single point of a strained bulk crystal, in our DFT code (1 atoms): 25 s on 16 vCPUs (AMD EPYC).", "r²SCAN single point, in our DFT code, in which at least one calculation stopped for want of memory: 1,601 s on 32 vCPUs (Intel Xeon).", "r²SCAN single point, in our DFT code, 4 runs (117 to 197 atoms): 161 to 496 s each on one H100.", "r²SCAN relaxation of the stack, in our DFT code (197 atoms): 95 s on one H100.", "r²SCAN relaxation of one of the parted halves, in our DFT code, 2 runs (117 atoms): 22 to 30 s each on one H100.", "PBEsol relaxation of a bulk crystal, in our DFT code (2 atoms): 21 s on 16 vCPUs (Intel Xeon).", "PBEsol relaxation of a bulk crystal, in our DFT code (1 atoms): 5 s on 8 vCPUs (AMD EPYC).", "PBEsol single point, in our DFT code (117 atoms): 444 s on 32 vCPUs (AMD EPYC).", "RPBE relaxation of a bulk crystal, in our DFT code (2 atoms): 9 s on 16 vCPUs (Intel Xeon).", "RPBE relaxation of a bulk crystal, in our DFT code (1 atoms): 5 s on 8 vCPUs (AMD EPYC).", "RPBE single point, in our DFT code (117 atoms): 865 s on 32 vCPUs (Intel Xeon).", "r²SCAN relaxation of one of the parted halves, in our DFT code (80 atoms): 519 s on 16 vCPUs (Intel Xeon).", "r²SCAN single point, in our DFT code (80 atoms): 4,458 s on 16 vCPUs (AMD EPYC).", "PBEsol single point, in our DFT code (80 atoms): 1,125 s on 16 vCPUs (AMD EPYC).", "RPBE single point, in our DFT code (80 atoms): 3,163 s on 16 vCPUs (Intel Xeon).", "PBEsol single point, in our DFT code (197 atoms): 59 s on one H100.", "RPBE single point, in our DFT code (197 atoms): 66 s on one H100.", "r²SCAN transmission in our DFT code (381 atoms): 269 s on one H100.", "PBEsol transmission in our DFT code (381 atoms): 206 s on one H100.", "LAK transmission in our DFT code (381 atoms): 273 s on one H100.", "transmission in our DFT code, with no result as it ran out of memory, 2 runs: 170 to 299 s each on one H100.", "PBEsol+SOC transmission in our DFT code, in which at least one calculation stopped for want of memory, 2 runs: 3 to 4 s each on 32 vCPUs (AMD EPYC, AMD EPYC 9755)."]}